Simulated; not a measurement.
{"formula": "LiTlPbO4", "space_group": "Imma", "property": "band gap", "method": {"name": "HSE06, without phonons or spin–orbit coupling, but for the values that name the coupling", "program": "dft", "known_error": "In our tests on 150 semiconductors to which it gave 1 to 4 eV, HSE06 missed the measured gap by 0.3 eV on average, and was up to about 1 eV too narrow in ionic ones."}, "notes": ["The change that spin–orbit coupling makes to the gap is from HSE06 made self-consistent with it."], "values": {"band_gap_eV": 1.96, "gap_type": "direct", "valence_top_at": "Γ", "conduction_bottom_at": "Γ", "least_direct_gap_eV": 1.96, "band_gap_with_spin_orbit_eV": 1.96, "least_direct_gap_with_spin_orbit_eV": 1.96}, "structure": {"cell": {"a": 6.543, "b": 6.583, "c": 9.321}, "sites": [["Li", "4e", 0, 0.25, 0.6122], ["Tl", "4a", 0, 0, 0], ["Pb", "4c", 0.25, 0.25, 0.25], ["O", "8h", 0, 0.0235, 0.2471], ["O", "8i", 0.2378, 0.25, 0.0164]], "relaxed_in": "r²SCAN", "starting_structure": "a calculated one from the Alexandria database"}, "ground_state": {"method": "r²SCAN", "program": "dft", "energy_above_hull_meV_per_atom": 24, "band_gap_eV": 1.1, "band_gap_with_spin_orbit_eV": 1.1, "magnetic_order": "none"}, "run_times": {"this_property": ["HSE06 single point, 2 runs (14 atoms): 7 s (16 k-points) and 13 s (4×4×4 k-mesh) on 16 vCPUs (AMD EPYC).", "HSE06+SOC single point (14 atoms, 16 k-points): 45 s on 16 vCPUs (Intel Xeon).", "Together these used 17 vCPU-minutes."]}}